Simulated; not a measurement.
{"material": "HfO2 with Cr on 18.8% of the cation sites and compensating vacancies on 4.69% of the O sites, stress-free", "series": ["HfO2 with 6 X on cation sites and 3 anion vacancies, in a cell of 32 formula units, stress-free: the element X changes", "Fluorite oxides with 6 Cr on cation sites and 3 anion vacancies, in a cell of 32 formula units, stress-free: the host changes", "HfO2 with 2n Cr on cation sites and n anion vacancies, in a cell of 32 formula units, stress-free: the number n changes"], "method": "Plane-wave PAW DFT in our DFT code, with static nuclei, in a neutral periodic cell of 32 formula units, Hf26Cr6O61. Structures were searched with the learned potential PET-MAD, which also proposed the steps, and relaxed on r²SCAN+rVV10's forces at the k-point (¼, ¼, ¼). Values in r²SCAN, PBEsol and LDA are each relaxed again in that functional, on its own lattice, and HSE06's are single points on the r²SCAN+rVV10 structures. Energies, gaps and charges are taken on four k-points that include Γ, after a search for lower electronic states, which also tries spin in the main method, and in the others if the gap is narrow. A gap is between the last filled and the first empty level there, a defect's included. The smooth cutoff is centred at 570 eV, or 510 eV in HSE06. The cell's edges are free and its angles held, but for the monoclinic phase's own. The polar phase's long axis is a, its polar and spacer layers alternate along b, and its polar axis is c. Space groups are those of the pure oxides. Each phase was tested for a plateau by relaxing its atoms further, towards 0.001 eV/Å, and then its cell if they moved, and any fall of over 0.5 meV per formula unit was kept. The cations are in one fixed quasi-random arrangement. The moments of Cr start high and parallel, and there is no Hubbard U. The search for lower states seldom changes that order, though opposed moments can lie lower, and by unlike amounts in different structures. Coordinations are Hoppe's effective ones, with their weighted bond lengths. PET-MAD tried each compensating vacancy or guest anion on each site in turn, separately in each stress-free phase. With several such vacancies that reaches only a few of their arrangements, so a phase's lowest one may lie several to tens of meV per formula unit under the one that is given. The search for the tetragonal phase leans against forms in which Hf and Zr lose their eighth bond, and of two searches for a sevenfold phase, one that keeps it whole is preferred to one that half collapses. Two cells' levels are lined up by the mean electrostatic potential at their O atoms. There is no vibrational, surface or interface energy.", "known_errors": ["The checks against measurements give mean differences, for r²SCAN+rVV10 unless another method is named. Our marks were set beforehand. A value's is in brackets, and changes between compositions or stresses have to be within 50% of their size, with 80% going the right way.", "The polar phase's lattice constants, against measured ones of HfO2 with Ce, Y or Zr and of ZrO2: 0.6% off on 16 values (mark 1%). This met our marks.", "The HSE06 gap, against a film of Hf0.5Zr0.5O2: 6% too high on 1 value (mark 10%). This met our marks.", "The tetragonal phase's energy over the monoclinic's at 0 K, against the heats of that change in hot HfO2 and ZrO2: 28% too high on 2 values (mark 30%); the change is 98% off. This missed our marks.", "Whether the dopants with which one lab found a high remanent polarisation (Y, La, Sr, Ba, Nd, Sm and Er) favour polar over monoclinic HfO2, at 6.25%, more than those with a low one (Al, Ga, In, Mg, Co and Ni): 42 of 42 pairs go the right way. This met our marks. The order within either group wasn't tested.", "Which way HfO2's phases move with more Y, Sr, Ba, Mg or Ce, against experiment: 5 of 6 go the right way. This met our marks. The wrong one is Mg's.", "Other dopants weren't checked, nor the effects of vacancies or strain.", "VASP's r²SCAN+rVV10 differs by 6% on 23 energies (of 36 meV per formula unit on average).", "In undoped crystals, on 33 energies (of 47 meV per formula unit on average), the differences from the RPA are 6% for r²SCAN+rVV10, 33% for r²SCAN, 13% for PBEsol, 35% for LDA and 50% for HSE06.", "A doped cell's stress-free phases are searched twice, the second time harder. So a lower form may remain.", "Another quasi-random arrangement of the dopants changed 84 energies between phases by 24% on average, and 28 meV per formula unit at most."], "doubts": ["Some of these results are doubtful; see the notes after them."], "energy_over_the_polar_phase_meV_per_formula_unit": {"monoclinic (P2₁/c)": {"r²SCAN+rVV10": -39.0, "r²SCAN": -54.6, "PBEsol": -51.8, "LDA": -42.0, "HSE06": -65.0, "methods_agree_on_the_sign": "yes"}, "antipolar orthorhombic (Pbca)": {"r²SCAN+rVV10": 5.1, "r²SCAN": 9.3, "PBEsol": 6.5, "LDA": 2.7, "HSE06": 10.7, "methods_agree_on_the_sign": "yes"}, "tetragonal (P4₂/nmc)": {"r²SCAN+rVV10": -12.2, "r²SCAN": -6.6, "PBEsol": -9.7, "LDA": -19.2, "HSE06": -8.0, "methods_agree_on_the_sign": "yes"}, "non-polar orthorhombic (Pbcn)": {"r²SCAN+rVV10": 70.5, "r²SCAN": 30.9, "PBEsol": 61.1, "HSE06": 6.5, "methods_agree_on_the_sign": "yes among these, but there is no value in LDA"}}, "lowest_of_these": {"r²SCAN+rVV10": "monoclinic", "r²SCAN": "monoclinic", "PBEsol": "monoclinic", "LDA": "monoclinic", "HSE06": "monoclinic"}, "r²SCAN+rVV10_over_the_polar_phase_in_two_other_quasi_random_arrangements_searched_once_meV_per_formula_unit": [{"monoclinic": -67.8, "antipolar": -48.6, "Pbcn": 18.9}, {"monoclinic": -48.1, "antipolar": -2.4, "tetragonal": 10.6, "Pbcn": 77.5}], "changes": {"from": "HfO2, stress-free", "the monoclinic (P2₁/c) phase's energy over the polar phase's, in meV per formula unit": {"r²SCAN+rVV10": 5.2, "r²SCAN": 7.1, "PBEsol": 9.0, "LDA": 7.6, "HSE06": 4.3, "methods_agree_on_the_sign": "yes"}, "the antipolar orthorhombic (Pbca) phase's energy over the polar phase's, in meV per formula unit": {"r²SCAN+rVV10": 24.9, "r²SCAN": 25.3, "PBEsol": 23.2, "LDA": 21.3, "HSE06": 24.1, "methods_agree_on_the_sign": "yes"}, "the tetragonal (P4₂/nmc) phase's energy over the polar phase's, in meV per formula unit": {"r²SCAN+rVV10": -93.5, "r²SCAN": -89.3, "PBEsol": -85.0, "LDA": -87.5, "HSE06": -85.2, "methods_agree_on_the_sign": "yes"}, "the non-polar orthorhombic (Pbcn) phase's energy over the polar phase's, in meV per formula unit": {"r²SCAN+rVV10": 4.6, "r²SCAN": 10.5, "PBEsol": -1.5, "HSE06": 10.6, "methods_agree_on_the_sign": "too close to tell among these, but there is no value in LDA"}, "the polar phase's gap, in eV": {"r²SCAN+rVV10": -2.96, "r²SCAN": -2.92, "PBEsol": -3.5, "LDA": -3.69, "HSE06": -2.23, "methods_agree_on_the_sign": "yes"}, "the polar phase's last filled and first empty levels, in eV": {"HSE06": [0.95, -1.28]}}, "phases": {"polar orthorhombic (Pca2₁)": {"search": "PET-MAD relaxed 467 starts, of which 140 kept this phase, and r²SCAN+rVV10 refined 18.", "r²SCAN+rVV10": {"a_b_c_A": [5.176, 4.998, 5.021], "volume_per_cation_site_A3": 32.47, "by_element": {"Cr": {"coordination": 5.2, "bond_A": 1.986, "bader_charge_e": 1.87}, "Hf": {"coordination": 6.5, "bond_A": 2.115, "bader_charge_e": 2.72}, "O": {"coordination": 3.3, "bond_A": 2.094, "bader_charge_e": -1.34}}, "mean_anion_shifts_from_fluorite_A": {"tetragonal_along_a": 0.334, "polar_along_c": 0.205, "antipolar_along_c": 0.259}, "moment_muB": 18.0, "rms_shift_from_the_pure_phase_A": 0.23}, "r²SCAN": {"a_b_c_A": [5.199, 5.009, 5.038]}, "PBEsol": {"a_b_c_A": [5.169, 5.002, 5.022]}, "LDA": {"a_b_c_A": [5.112, 4.959, 4.975]}, "gap_eV": {"r²SCAN+rVV10": 2.02, "r²SCAN": 2.06, "PBEsol": 0.88, "LDA": 0.68, "HSE06": 3.91}, "lowest_sites_found": [{"what": "anion vacancy", "bonded_sites": ["Cr", "Hf", "Hf", "Hf"], "nearest_dopant_A": 2.1, "nearest_vacancy_A": 6.2}, {"what": "anion vacancy", "bonded_sites": ["Cr", "Cr", "Hf"], "nearest_dopant_A": 2.0, "nearest_vacancy_A": 3.1}, {"what": "anion vacancy", "bonded_sites": ["Cr", "Cr", "Hf", "Hf"], "nearest_dopant_A": 2.1, "nearest_vacancy_A": 3.1}]}, "monoclinic (P2₁/c)": {"search": "PET-MAD relaxed 211 starts, of which 209 kept this phase, and r²SCAN+rVV10 refined 9.", "r²SCAN+rVV10": {"a_b_c_A": [5.24, 5.073, 5.118], "angles_deg": [90.0, 90.0, 98.7], "volume_per_cation_site_A3": 33.63, "by_element": {"Cr": {"coordination": 5.0, "bond_A": 1.976, "bader_charge_e": 1.85}, "Hf": {"coordination": 6.5, "bond_A": 2.112, "bader_charge_e": 2.71}, "O": {"coordination": 3.3, "bond_A": 2.087, "bader_charge_e": -1.34}}, "moment_muB": 18.0}, "r²SCAN": {"a_b_c_A": [5.266, 5.092, 5.123], "angles_deg": [90.0, 90.0, 98.8]}, "PBEsol": {"a_b_c_A": [5.243, 5.071, 5.115], "angles_deg": [90.0, 90.0, 99.0]}, "LDA": {"a_b_c_A": [5.189, 5.021, 5.077], "angles_deg": [90.0, 90.0, 99.0]}, "gap_eV": {"r²SCAN+rVV10": 1.77, "r²SCAN": 1.78, "PBEsol": 0.78, "LDA": 0.56, "HSE06": 3.59}, "last_filled_and_first_empty_levels'_shifts_from_the_polar_phase_eV": {"HSE06": [-0.13, -0.45]}, "lowest_sites_found": [{"what": "anion vacancy", "bonded_sites": ["Cr", "Cr", "Hf"], "nearest_dopant_A": 2.0, "nearest_vacancy_A": 2.8}, {"what": "anion vacancy", "bonded_sites": ["Cr", "Cr", "Hf"], "nearest_dopant_A": 2.1, "nearest_vacancy_A": 2.8}, {"what": "anion vacancy", "bonded_sites": ["Cr", "Cr", "Hf", "Hf"], "nearest_dopant_A": 2.1, "nearest_vacancy_A": 2.9}]}, "antipolar orthorhombic (Pbca)": {"search": "PET-MAD relaxed 315 starts, of which 223 kept this phase, and r²SCAN+rVV10 refined 16.", "r²SCAN+rVV10": {"a_b_c_A": [5.14, 4.973, 5.044], "volume_per_cation_site_A3": 32.23, "by_element": {"Cr": {"coordination": 5.5, "bond_A": 2.01, "bader_charge_e": 1.86}, "Hf": {"coordination": 6.6, "bond_A": 2.12, "bader_charge_e": 2.72}, "O": {"coordination": 3.3, "bond_A": 2.099, "bader_charge_e": -1.34}}, "moment_muB": 18.0}, "r²SCAN": {"a_b_c_A": [5.152, 4.988, 5.057]}, "PBEsol": {"a_b_c_A": [5.135, 4.969, 5.039]}, "LDA": {"a_b_c_A": [5.09, 4.924, 4.993]}, "gap_eV": {"r²SCAN+rVV10": 1.54, "r²SCAN": 1.6, "PBEsol": 0.64, "LDA": 0.45, "HSE06": 3.34}, "last_filled_and_first_empty_levels'_shifts_from_the_polar_phase_eV": {"HSE06": [0.02, -0.55]}, "lowest_sites_found": [{"what": "anion vacancy", "bonded_sites": ["Cr", "Cr", "Hf"], "nearest_dopant_A": 2.0, "nearest_vacancy_A": 3.0}, {"what": "anion vacancy", "bonded_sites": ["Cr", "Cr", "Hf"], "nearest_dopant_A": 2.0, "nearest_vacancy_A": 3.0}, {"what": "anion vacancy", "bonded_sites": ["Cr", "Hf", "Hf"], "nearest_dopant_A": 2.0, "nearest_vacancy_A": 5.8}]}, "tetragonal (P4₂/nmc)": {"search": "PET-MAD relaxed 251 starts, of which 221 kept this phase, and r²SCAN+rVV10 refined 13.", "r²SCAN+rVV10": {"a_b_c_A": [5.086, 5.023, 5.017], "volume_per_cation_site_A3": 32.04, "by_element": {"Cr": {"coordination": 5.4, "bond_A": 1.997, "bader_charge_e": 1.86}, "Hf": {"coordination": 6.6, "bond_A": 2.127, "bader_charge_e": 2.72}, "O": {"coordination": 3.3, "bond_A": 2.103, "bader_charge_e": -1.34}}, "moment_muB": 18.0, "rms_shift_from_the_pure_phase_A": 0.34, "share_of_Hf_and_Zr_with_eight_bonds_of_those_that_vacancies_allow": 0.55}, "r²SCAN": {"a_b_c_A": [5.108, 5.038, 5.032]}, "PBEsol": {"a_b_c_A": [5.087, 5.023, 5.011]}, "LDA": {"a_b_c_A": [5.032, 4.976, 4.967]}, "gap_eV": {"r²SCAN+rVV10": 2.01, "r²SCAN": 1.94, "PBEsol": 0.98, "LDA": 0.83, "HSE06": 3.9}, "last_filled_and_first_empty_levels'_shifts_from_the_polar_phase_eV": {"HSE06": [0.07, 0.06]}, "lowest_sites_found": [{"what": "anion vacancy", "bonded_sites": ["Cr", "Cr", "Cr", "Hf"], "nearest_dopant_A": 2.0, "nearest_vacancy_A": 3.2}, {"what": "anion vacancy", "bonded_sites": ["Cr", "Hf", "Hf", "Hf"], "nearest_dopant_A": 2.0, "nearest_vacancy_A": 3.2}, {"what": "anion vacancy", "bonded_sites": ["Cr", "Hf", "Hf", "Hf"], "nearest_dopant_A": 2.0, "nearest_vacancy_A": 5.2}]}, "non-polar orthorhombic (Pbcn)": {"search": "PET-MAD relaxed 307 starts, of which 230 kept this phase, and r²SCAN+rVV10 refined 8.", "r²SCAN+rVV10": {"a_b_c_A": [5.638, 4.86, 5.185], "volume_per_cation_site_A3": 35.52, "by_element": {"Cr": {"coordination": 4.9, "bond_A": 1.946, "bader_charge_e": 1.85}, "Hf": {"coordination": 5.7, "bond_A": 2.073, "bader_charge_e": 2.72}, "O": {"coordination": 2.9, "bond_A": 2.049, "bader_charge_e": -1.34}}, "moment_muB": 18.0}, "r²SCAN": {"a_b_c_A": [5.679, 4.858, 5.205]}, "PBEsol": {"a_b_c_A": [5.634, 4.864, 5.177]}, "gap_eV": {"r²SCAN+rVV10": 1.28, "r²SCAN": 1.34, "PBEsol": 0.45, "HSE06": 3.06}, "last_filled_and_first_empty_levels'_shifts_from_the_polar_phase_eV": {"HSE06": [0.17, -0.67]}, "lowest_sites_found": [{"what": "anion vacancy", "bonded_sites": ["Cr", "Cr", "Hf"], "nearest_dopant_A": 2.0, "nearest_vacancy_A": 2.8}, {"what": "anion vacancy", "bonded_sites": ["Cr", "Cr", "Hf"], "nearest_dopant_A": 2.0, "nearest_vacancy_A": 5.3}, {"what": "anion vacancy", "bonded_sites": ["Cr", "Cr", "Hf"], "nearest_dopant_A": 2.0, "nearest_vacancy_A": 2.8}]}}, "r²SCAN+rVV10_structure_of_the_polar_phase": {"cell_A": [[10.351, 0.0, 0.0], [0.0, 9.995, 0.0], [0.0, 0.0, 10.042]], "fractional_positions": {"Cr": "0.0134 0.9940 0.0154; 0.2302 0.4969 0.2691; 0.4565 0.2333 0.2911; 0.5114 0.4926 0.5075; 0.4744 0.7529 0.7519; 0.7796 0.4916 0.2633", "Hf": "0.0231 0.0046 0.5045; 0.9808 0.2370 0.2342; 0.9716 0.2483 0.7347; 0.0222 0.5078 0.9998; 0.0113 0.5154 0.4952; 0.9850 0.7405 0.2458; 0.9897 0.7452 0.7563; 0.2329 0.0082 0.2444; 0.2517 0.9892 0.7570; 0.2788 0.2687 0.0285; 0.2582 0.2432 0.5136; 0.2376 0.5132 0.7382; 0.2622 0.7420 0.9937; 0.2763 0.7270 0.4872; 0.5113 0.0179 0.0011; 0.5124 0.9989 0.4995; 0.4804 0.2454 0.7475; 0.5224 0.5244 0.9793; 0.4802 0.7340 0.2356; 0.7309 0.0101 0.2374; 0.7313 0.0107 0.7477; 0.7682 0.2382 0.9881; 0.7478 0.2482 0.4798; 0.7323 0.5176 0.7366; 0.7667 0.7436 0.0036; 0.7694 0.7593 0.5125", "O": "0.1312 0.1414 0.1030; 0.1084 0.1482 0.3773; 0.1353 0.1433 0.6561; 0.0904 0.3977 0.1677; 0.1796 0.4074 0.4287; 0.0696 0.4081 0.6615; 0.1869 0.4051 0.9176; 0.1319 0.6519 0.1173; 0.1185 0.6370 0.3669; 0.1333 0.6494 0.6179; 0.1218 0.6406 0.8696; 0.0659 0.9136 0.1800; 0.1889 0.9063 0.4235; 0.0788 0.9072 0.6776; 0.1699 0.9174 0.9289; 0.3871 0.1113 0.1391; 0.3558 0.1042 0.3853; 0.3864 0.0972 0.6339; 0.3465 0.1268 0.8857; 0.3455 0.3587 0.1975; 0.4301 0.3274 0.4566; 0.3141 0.3371 0.6870; 0.4420 0.3503 0.9340; 0.3908 0.6172 0.0997; 0.3787 0.5935 0.3570; 0.3804 0.5891 0.6081; 0.3718 0.6175 0.8580; 0.3216 0.8446 0.1675; 0.4378 0.8314 0.4124; 0.3282 0.8331 0.6605; 0.4157 0.8673 0.8958; 0.6393 0.1413 0.1119; 0.6023 0.1344 0.3668; 0.6318 0.1444 0.6170; 0.6122 0.1435 0.8665; 0.6592 0.4115 0.3939; 0.5694 0.4097 0.6737; 0.6857 0.4116 0.9166; 0.6357 0.6068 0.1454; 0.6369 0.6286 0.5808; 0.6176 0.6581 0.8592; 0.5709 0.8954 0.1571; 0.6778 0.9008 0.4113; 0.5793 0.8937 0.6647; 0.6828 0.9119 0.9252; 0.8844 0.0965 0.1136; 0.8546 0.1200 0.3614; 0.8803 0.1110 0.6085; 0.8781 0.1046 0.8616; 0.8160 0.3361 0.1575; 0.9098 0.3723 0.3880; 0.8189 0.3510 0.6536; 0.9408 0.3380 0.9159; 0.8913 0.5941 0.1327; 0.8515 0.6260 0.3795; 0.8883 0.6131 0.6296; 0.8666 0.6060 0.8774; 0.8162 0.8353 0.1786; 0.9375 0.8484 0.4269; 0.8292 0.8488 0.6827; 0.9334 0.8362 0.9402"}}, "notes_on_the_results": {"doubts": ["The cell that is listed as tetragonal is so only on average. It has distorted with the cell's own period, and only 55% of the Hf and Zr that could have eight bonds keep them. An undistorted tetragonal phase would lie higher.", "In LDA, the Pbcn phase relaxed to a structure nearer to the polar phase. It ended 0.26 Å rms from the pure polar phase, with 4 atoms over 0.7 Å from its sites, and 22% of the way to the Pbcn phase."]}, "run_times": ["one phase's search with PET-MAD, and its r²SCAN+rVV10 relaxations in our DFT code, 20 runs (93 atoms): 1,846 to 13,583 s each on 8 vCPUs (AMD EPYC, Intel Xeon).", "tighter r²SCAN+rVV10 relaxations of the phases in our DFT code, 14 runs (93 atoms): 118 to 696 s each on 8 vCPUs (AMD EPYC, Intel Xeon).", "relaxations in our DFT code, with steps from PET-MAD, with no result as it passed its time limit, 2 runs: 36,004 to 54,004 s each on 8 vCPUs (Intel Xeon).", "r²SCAN+rVV10 single points in our DFT code, with a search for lower electronic states and Bader charges (93 atoms): 2,820 s on 8 vCPUs (AMD EPYC 9755).", "the phases, bands and saddle relaxed again in r²SCAN, in our DFT code, with steps from PET-MAD (93 atoms): 23,263 s on 16 vCPUs (AMD EPYC).", "tighter r²SCAN relaxations of the phases in our DFT code (93 atoms): 1,158 s on 8 vCPUs (AMD EPYC 9755).", "r²SCAN single points in our DFT code, with a search for lower electronic states (93 atoms): 3,287 s on 8 vCPUs (AMD EPYC 9755).", "the phases, bands and saddle relaxed again in PBEsol, in our DFT code, with steps from PET-MAD (93 atoms): 33,773 s on 8 vCPUs (AMD EPYC).", "tighter PBEsol relaxations of the phases in our DFT code (93 atoms): 864 s on 8 vCPUs (AMD EPYC 9755).", "PBEsol single points in our DFT code, with a search for lower electronic states (93 atoms): 1,642 s on 8 vCPUs (AMD EPYC 9755).", "the phases, bands and saddle relaxed again in LDA, in our DFT code, with steps from PET-MAD (93 atoms): 41,571 s on 8 vCPUs (Intel Xeon).", "tighter LDA relaxations of the phases in our DFT code (93 atoms): 487 s on 8 vCPUs (AMD EPYC 9755).", "LDA single points in our DFT code, with a search for lower electronic states (93 atoms): 1,660 s on 8 vCPUs (AMD EPYC 9755).", "HSE06 single points in our DFT code, with a search for lower electronic states (93 atoms): 188 s on one H100.", "r²SCAN+rVV10 single points in our DFT code, with a search for lower electronic states, 2 runs (93 atoms): 604 to 1,425 s each on 8 vCPUs (AMD EPYC)."]}